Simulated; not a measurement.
{"formula": "C13H10N2O", "space_group": "P2_1", "property": "orbital make-up of the electronic states", "method": {"name": "r²SCAN+rVV10, with Löwdin's projections of the states", "program": "our DFT code", "known_error": "In our tests on 61 crystals, our DFT code and VASP agreed within 0.05 eV on a centre and 1 point on a share nine times in ten, but another choice of orbitals often changes a share by 10 to 60% of itself, and typically moves a centre by 0.1 eV, or by 0.3 for an early metal's d and 0.7 for a metal's p."}, "notes": ["Our DFT code projects the states on free atoms' orbitals, made orthogonal by Löwdin's method, and our own script averages over energy, so counts and shares are approximate.", "A shell's centre is the mean energy of the middle 80% of its filled states, over all its element's atoms, and its marks are the means around their 10% and 90% points. Its count includes its share of the bonds, so a formally empty shell has one too.", "Energies are from the valence-band top, and states are counted down to −12 eV. A shell may have gaps between its marks, so its centre is a mean and needn't be a level. Weight in a distant band can pull a mark far out, and the centre too.", "The shares of the highest filled and the lowest empty state are means over any states that are degenerate with them. Those within 0.3 eV can differ, since a flatter band nearby can outweigh that state.", "The rest of the states lies in shells that aren't named, such as most elements' outer s, or in no orbital, as between the atoms.", "The remaining notes are on the crystal's structure and ground state.", "In a crystal of molecules, the gap in r²SCAN+rVV10 was typically 35 to 45% narrower than by G₀W₀ in our tests."], "caution": "Some of these results are doubtful; see the notes after them.", "structure": {"cell": {"a": 3.708, "b": 21.925, "c": 5.707, "beta": 93.43}, "sites": [["C", "2a", 0.0176, 0, 0.1252], ["C", "2a", 0.0371, 0.3944, 0.7582], ["C", "2a", 0.0912, 0.4409, 0.9244], ["C", "2a", 0.138, 0.9085, 0.4617], ["C", "2a", 0.1545, 0.3325, 0.8049], ["C", "2a", 0.1824, 0.0137, 0.3449], ["C", "2a", 0.249, 0.2358, 0.7618], ["C", "2a", 0.2427, 0.9684, 0.5121], ["C", "2a", 0.2696, 0.1755, 0.6863], ["C", "2a", 0.3978, 0.2523, 0.9863], ["C", "2a", 0.4169, 0.651, 0.938], ["C", "2a", 0.4333, 0.7108, 0.86], ["C", "2a", 0.4383, 0.1338, 0.8389], ["H", "2a", 0.0235, 0.5354, 1.0061], ["H", "2a", 0.1052, 0.825, 0.5546], ["H", "2a", 0.1563, 0.1621, 0.5145], ["H", "2a", 0.2177, 0.4301, 0.0953], ["H", "2a", 0.2693, 0.0599, 0.3846], ["H", "2a", 0.286, 0.6168, 0.8249], ["H", "2a", 0.3219, 0.7243, 0.6879], ["H", "2a", 0.373, 0.9784, 0.6827], ["H", "2a", 0.4281, 0.3403, 0.143], ["H", "2a", 0.4607, 0.0866, 0.7849], ["O", "2a", 0.2054, 0.8648, 0.6248], ["N", "2a", 0.0995, 0.2868, 0.6529], ["N", "2a", 0.3318, 0.3137, 0.0076]], "relaxed_in": "r²SCAN+rVV10", "starting_structure": "a measured one from the Crystallography Open Database"}, "values": {"filled_shells": {"C 2p": {"electrons_per_atom": 2.8, "centre_eV": -5.21, "lower_mark_eV": -10.0, "upper_mark_eV": -1.1}, "H 1s": {"electrons_per_atom": 0.7, "centre_eV": -6.54, "lower_mark_eV": -10.7, "upper_mark_eV": -3.7}, "O 2p": {"electrons_per_atom": 4.7, "centre_eV": -5.36, "lower_mark_eV": -9.7, "upper_mark_eV": -1.6}, "N 2p": {"electrons_per_atom": 3.7, "centre_eV": -5.51, "lower_mark_eV": -10.8, "upper_mark_eV": -1.5}}, "shares_within_0.3_eV_of_the_valence_band_top_percent": {"C 2p": 82, "O 2p": 9, "N 2p": 8, "the rest": 1}, "shares_within_0.3_eV_of_the_conduction_band_bottom_percent": {"C 2p": 81, "N 2p": 13, "O 2p": 1, "the rest": 4}, "shares_of_the_highest_filled_state_percent": {"C 2p": 83, "O 2p": 10, "N 2p": 7, "the rest": 1}, "shares_of_the_lowest_empty_state_percent": {"C 2p": 82, "N 2p": 12, "O 2p": 1, "the rest": 5}}, "ground_state": {"method": "r²SCAN+rVV10", "program": "our DFT code", "energy_above_hull_meV_per_atom": 167, "magnetic_order": "none"}, "notes_on_the_results": {"notes": ["What a shell has below the lowest energy that is counted, as in the 2s bands of N, O and F, is left out, so its count can be short. That limit may run through a band here, so the marks and centres of C 2p, H 1s and N 2p may depend on it."]}, "run_times": {"this_property": ["Our DFT code, r²SCAN+rVV10 single point with density of states (52 atoms, 105 k-points, 450-point k-mesh for the density of states): 2.0 min on 16 vCPUs (AMD EPYC)."]}}